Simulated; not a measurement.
{"series": "Pd through sheets with a divacancy", "what_changes": "the sheet", "about": "These values are gathered from the members' own records, and the series may have further members that aren't given here. A pair of members is compared in the methods that have both. The methods disagree on it if two put it in opposite orders, each by more than any stated margin, and it's otherwise too close to tell if one is within that margin. Signs are counted likewise. A percentage is null where the mean size is within the margin. Agreement between methods doesn't show that they're right.", "quantities": [{"quantity": "the barrier for one neutral atom to pass through, from where it lands on the upper face (0 where it falls into the opening; a low one can hide a deep trap, as it leaves out the energy to get away), in eV", "methods_and_checks": ["Plane-wave PAW DFT in our DFT code, on a neutral, free-standing sheet. r²SCAN+rVV10 (in TaS₂ and NbS₂, rev-vdW-DF2) relaxed the minima and paths, which the learned potential PET-MAD-S 1.6 proposed, and the other functionals are single points at its structures. The barriers are unchecked, as we found no measured one for a metal's passage through a known opening. Against related measurements, mostly on supported sheets or bulk crystals, r²SCAN+rVV10 missed two of our marks. Taking a top under the free atom's energy plus 0.3 eV as passable, it gave 4 of 5 reported outcomes (3 of them inferred with DFT's help), but not the only one that was blocked, Au at bilayer silica. For K on graphene it gave a binding 46% (0.46 eV) stronger, and a height just over 7% lower, than those on graphite, against marks of 25% and 7%. It met our marks on 6 bond lengths in graphene's holes (1.2% off on average; 4 are EXAFS fits of N-doped carbon powders) and on adatoms' sites and magnetism (5 of 6 right, but not Co's site). The search can miss a lower path or minimum. A second one, with other random starts and twice the effort, moved 5 of 58 random cases' barriers by over 0.1 eV: one down by 0.4 eV (53%), and four up by 8 to 14%. Another learned potential led DFT to a barrier over 0.1 eV lower in 2 of 27 (by 4 to 5%), and to such a deeper minimum in 1 of 28 (by 7% of its binding). Cells about twice as large moved 10 barriers by 0.05 eV on average (1.5% of their mean, but 45% of the smallest), and their binding energies by up to 7%, though the cases that depend most on the k-mesh weren't among them. In 4 cases VASP, on the same structures, differed by up to 0.02 eV in the barrier (at most 8%) and up to 0.13 eV in the binding energy (29% of that one)."], "members": [{"member": "graphene", "note": "In r²SCAN+rVV10 the opening holds the atom 3.5 eV more tightly than the perfect sheet does, so getting away costs more than passing.", "r²SCAN+rVV10": 0.13, "HSE06+rVV10": 0.07, "rev-vdW-DF2": 0.14, "RPBE": 0.18}, {"member": "monolayer h-BN", "note": "In r²SCAN+rVV10 the opening holds the atom 5.1 eV more tightly than the perfect sheet does, so getting away costs more than passing.", "r²SCAN+rVV10": 0.77, "HSE06+rVV10": 0.75, "rev-vdW-DF2": 0.8, "RPBE": 0.87}], "agreement": {"margin": 0.1, "all methods": {"on_each_member's_sign": {"agree": 1, "disagree": 0, "too_close_to_tell": 1}, "on_each_pair's_order": {"agree": 1, "disagree": 0}}, "HSE06+rVV10 against r²SCAN+rVV10": {"on_each_member's_sign": {"agree": 1, "disagree": 0, "too_close_to_tell": 1}, "on_each_pair's_order": {"agree": 1, "disagree": 0}, "mean_difference": -0.04, "mean_absolute_difference_as_percent_of_the_mean_size": 8.9, "mean_absolute_difference_in_changes_between_members_as_percent_of_their_mean_size": 6.2}, "rev-vdW-DF2 against r²SCAN+rVV10": {"on_each_member's_sign": {"agree": 2, "disagree": 0}, "on_each_pair's_order": {"agree": 1, "disagree": 0}, "mean_difference": 0.02, "mean_absolute_difference_as_percent_of_the_mean_size": 4.4, "mean_absolute_difference_in_changes_between_members_as_percent_of_their_mean_size": 3.1}, "RPBE against r²SCAN+rVV10": {"on_each_member's_sign": {"agree": 2, "disagree": 0}, "on_each_pair's_order": {"agree": 1, "disagree": 0}, "mean_difference": 0.075, "mean_absolute_difference_as_percent_of_the_mean_size": 16.7, "mean_absolute_difference_in_changes_between_members_as_percent_of_their_mean_size": 7.8}}}, {"quantity": "the atom's binding energy in the deepest minimum that was found at the opening with the sheet's atoms in their places, from the free atom (positive where it binds), in eV", "methods_and_checks": ["Plane-wave PAW DFT in our DFT code, on a neutral, free-standing sheet. r²SCAN+rVV10 (in TaS₂ and NbS₂, rev-vdW-DF2) relaxed the minima and paths, which the learned potential PET-MAD-S 1.6 proposed, and the other functionals are single points at its structures. The barriers are unchecked, as we found no measured one for a metal's passage through a known opening. Against related measurements, mostly on supported sheets or bulk crystals, r²SCAN+rVV10 missed two of our marks. Taking a top under the free atom's energy plus 0.3 eV as passable, it gave 4 of 5 reported outcomes (3 of them inferred with DFT's help), but not the only one that was blocked, Au at bilayer silica. For K on graphene it gave a binding 46% (0.46 eV) stronger, and a height just over 7% lower, than those on graphite, against marks of 25% and 7%. It met our marks on 6 bond lengths in graphene's holes (1.2% off on average; 4 are EXAFS fits of N-doped carbon powders) and on adatoms' sites and magnetism (5 of 6 right, but not Co's site). The search can miss a lower path or minimum. A second one, with other random starts and twice the effort, moved 5 of 58 random cases' barriers by over 0.1 eV: one down by 0.4 eV (53%), and four up by 8 to 14%. Another learned potential led DFT to a barrier over 0.1 eV lower in 2 of 27 (by 4 to 5%), and to such a deeper minimum in 1 of 28 (by 7% of its binding). Cells about twice as large moved 10 barriers by 0.05 eV on average (1.5% of their mean, but 45% of the smallest), and their binding energies by up to 7%, though the cases that depend most on the k-mesh weren't among them. In 4 cases VASP, on the same structures, differed by up to 0.02 eV in the barrier (at most 8%) and up to 0.13 eV in the binding energy (29% of that one)."], "members": [{"member": "graphene", "r²SCAN+rVV10": 5.01, "HSE06+rVV10": 4.41, "rev-vdW-DF2": 4.25, "RPBE": 3.05}, {"member": "monolayer h-BN", "r²SCAN+rVV10": 6.36, "HSE06+rVV10": 5.77, "rev-vdW-DF2": 5.86, "RPBE": 4.88}], "agreement": {"margin": 0.1, "all methods": {"on_each_member's_sign": {"agree": 2, "disagree": 0}, "on_each_pair's_order": {"agree": 1, "disagree": 0}}, "HSE06+rVV10 against r²SCAN+rVV10": {"on_each_member's_sign": {"agree": 2, "disagree": 0}, "on_each_pair's_order": {"agree": 1, "disagree": 0}, "mean_difference": -0.595, "mean_absolute_difference_as_percent_of_the_mean_size": 10.5, "mean_absolute_difference_in_changes_between_members_as_percent_of_their_mean_size": 0.7}, "rev-vdW-DF2 against r²SCAN+rVV10": {"on_each_member's_sign": {"agree": 2, "disagree": 0}, "on_each_pair's_order": {"agree": 1, "disagree": 0}, "mean_difference": -0.63, "mean_absolute_difference_as_percent_of_the_mean_size": 11.1, "mean_absolute_difference_in_changes_between_members_as_percent_of_their_mean_size": 19.3}, "RPBE against r²SCAN+rVV10": {"on_each_member's_sign": {"agree": 2, "disagree": 0}, "on_each_pair's_order": {"agree": 1, "disagree": 0}, "mean_difference": -1.72, "mean_absolute_difference_as_percent_of_the_mean_size": 30.3, "mean_absolute_difference_in_changes_between_members_as_percent_of_their_mean_size": 35.6}}}]}